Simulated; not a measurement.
{"formula": "YMgGa3", "space_group": "I-4m2", "property": "optical response and colour of a metal", "method": {"name": "r²SCAN", "program": "dft", "known_error": "In our tests on 21 metals, its reflectance near 633 nm missed the measured one by 4 percentage points in the median, but by 19 to 28 in copper, TiN and AuAl₂, and in an earlier test by 38 in VN."}, "notes": ["The spectrum is that of independent particles, without local fields or spin–orbit coupling. The free electrons' damping isn't calculated, but taken as 0.1 eV. The transitions between bands are smeared by 0.1 eV, and their lifetimes, which would smooth peaks and dips, are left out.", "A reflectance is a flat surface's at normal incidence, and the colour is that of its mirror reflection in daylight. They and ε are means over polarisations. The film is free-standing and has that mean ε, and the sunlight is AM1.5G. The sphere is far smaller than the wavelength, and a value for a range is a mean over photon energy. The dip is the lowest clear local minimum from 390 to 750 nm, and its place is only rough.", "The lowest plasmon is taken as the first energy at which ε₁ rises through zero with an ε₂ under 2, or under 5 if that zero is sharp. The strongest peak of energy loss can lie far higher. Over 8 eV ε₁ often grazes zero, so the plasmon can be many eV wide, and another zero could have counted. Its energy hasn't been tested against measurement."], "values": {"unscreened_plasma_energy_of_free_electrons_eV": 4.88, "least_unscreened_plasma_energy_over_polarisations_eV": 4.35, "polarisation_of_plasmon_and_onset": "along c", "lowest_plasmon_eV": 13.63, "interband_onset_eV": null, "reflectance_percent": {"450 nm": 52, "550 nm": 60, "633 nm": 58, "650 nm": 58}, "permittivity_at_633_nm": {"ε1": -0.11, "ε2": 27}, "dip_in_reflectance": {"wavelength_nm": 460, "reflectance_percent": 52}, "interband_ε2": {"0.5 eV": 64, "0.75 eV": 47, "1 eV": 30, "1.25 eV": 24, "1.5 eV": 26, "2 eV": 26, "3 eV": 21, "5 eV": 6.3}, "plasmonic_quality_−ε1/ε2_at_633_nm": 0.0, "colour_CIELAB": {"L*": 81, "a*": -3, "b*": 6, "C*": 6}, "sunlight_absorbed_by_an_opaque_piece_percent": 39, "daylight_through_a_10_nm_film_percent": 18, "width_of_hyperbolic_range_eV": 0.0, "absorption_of_a_small_sphere_in_water_um2_per_um3": {"400 to 700 nm": 12, "700 to 1350 nm": 5.0}, "mean_interband_ε2_from_800_to_2500_nm": 36}, "structure": {"cell": {"a": 4.165, "c": 11.369}, "sites": [["Y", "2a", 0, 0, 0], ["Mg", "2c", 0, 0.5, 0.25], ["Ga", "2d", 0, 0.5, 0.75], ["Ga", "4e", 0, 0, 0.3938]], "relaxed_in": "r²SCAN", "starting_structure": "a calculated one from the Alexandria database"}, "ground_state": {"method": "r²SCAN", "program": "dft", "energy_above_hull_meV_per_atom": 69, "magnetic_order": "none"}, "notes_on_the_results": {"notes": ["The free electrons' plasma energy is 4.88 eV (4.4 across c and 5.8 along c). The plasmon is given for light polarised along c, where the crystal conducts best. With the transitions between bands, the lowest plasmon lies at 13.63 eV, where that polarisation's ε₁ rises through zero and ε₂, with the free electrons' part, is 0.12.", "Up to 8 eV, the mean ε₂ of the transitions between bands has a local peak of 22 at 3.1 eV. For light polarised along c, the ε₂ of the transitions between bands is already over 1 at 0.3 eV, the lowest energy that is looked at, so no onset is given. A clear window, in which it stays under 1 just above the plasmon, is looked for only where the plasmon lies under 5 eV.", "At 633 nm, by axis, ε is 1.7 + 26i across c and −3.7 + 29i along c. Depending on the polarisation, it reflects 57% across c and 62% along c, a contrast of 5 points.", "The absorption of a small sphere of it in water has no strong, clear peak between 0.5 and 5 eV, but rises to 70 μm² per μm³ by 5 eV. The sphere's plasmon needs ε₁ near −3.5 and a small ε₂.", "From 1.24 eV to 2.10 eV, ε₁ is negative for one polarisation and positive for another, and that is the widest of several such stretches. But to count as hyperbolic it has to be larger in size than ε₂ in both, and no such range is 0.05 eV wide. Within that stretch it comes nearest at 1.49 eV, where ε is 3.8 + 26i across c and −6.4 + 29i along c.", "The remaining notes are on the crystal's structure and ground state.", "Another structure of this formula, one from Alexandria in space group Cmcm, lies 62 meV per atom below the crystal."]}, "run_times": {"this_property": ["r²SCAN single point with independent-particle optics (5 atoms, 576 k-points, 65 bands, k·p interpolation between the k-points): 72 s on 4 vCPUs (Intel Xeon)."]}}